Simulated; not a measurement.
{"formula": "MnGeAs2", "space_group": "I-42d", "property": "relaxed structure and ground state", "method": {"name": "RPBE", "program": "dft", "in_general": "The crystal is relaxed with density functional theory in a plane-wave PAW code, using RPBE, a GGA functional, with spin. DFT starts from a learned potential's guess (PET-MAD or PET-OMat) where that lies near the starting structure, and from the starting structure too where the guess goes far. A few collinear magnetic orders are tried wherever a moment survives, and the relaxation keeps the starting symmetry unless such an order lowers it. All this is at 0 K, for perfectly ordered crystals, without zero-point energy, spin–orbit coupling, a Hubbard U or long-range dispersion forces."}, "values": {"volume_Å3_per_atom": 24.53, "density_g_per_cm3": 4.7, "formation_energy_eV_per_atom": -0.017, "band_gap_eV": 0.69, "least_direct_gap_eV": 0.84, "magnetic_order": "antiferromagnetic", "net_spin_moment_μB_per_formula_unit": 0.0, "largest_atomic_spin_moment_μB": 3.88}, "structure": {"cell": {"a": 5.893, "c": 11.3}, "sites": [["Mn", "4a", 0, 0, 0], ["Ge", "4b", 0, 0, 0.5], ["As", "8d", 0.2555, 0.25, 0.125]], "relaxed_in": "RPBE", "starting_structure": "a calculated one from the Alexandria database", "before_relaxation": {"space_group": "I-42d", "cell": {"a": 5.791, "c": 11.388}, "sites": [["Mn", "4a", 0, 0, 0], ["Ge", "4b", 0, 0, 0.5], ["As", "8d", 0.2445, 0.25, 0.125]]}}, "notes_on_the_results": {"notes": ["Relaxed MnGeAs₂: space group I-42d, 8 atoms in the primitive cell, 24.53 Å³ per atom, 4.70 g/cm³", "Neighbours: Mn has 4 As at 2.54 Å [MnAs₄ tetrahedron]. Ge has 4 As at 2.50 Å [GeAs₄ tetrahedron]. As has 2 Ge at 2.50 Å and 2 Mn at 2.54 Å.", "Formation energy: −0.017 eV per atom, from α-Mn (space group I-43m, taken as ferrimagnetic, unlike the real metal), Ge (space group Fd-3m) and grey As (space group R-3m).", "Magnetism: antiferromagnetic, with no net moment. Spins are opposed in all of the Mn–Mn pairs at 4.08 Å and in none at 5.89 Å. The spins form alternating (001) layers, 2.8 Å apart. The moments within atomic spheres, whose radii are about 0.4 of each atom's shortest bond and so grow with it, are Mn ±3.88 μB.", "This is the lowest state found from six collinear starts. On the structure relaxed from parallel spins, rougher runs with fewer k-points give the states these energies in meV per Mn, by the share of Mn–Mn pairs that are opposed: this order (all at 4.12 Å and none at 5.90 Å), −145; 3/4 at 4.12 Å and half at 5.90 Å, −122; half at 4.12 Å and all at 5.90 Å, −86; half at 4.12 Å and none at 5.90 Å, −84; parallel, 0. With each relaxed and with the full k-points, this state lies 153 meV per Mn below parallel spins. The list leaves out further states, from −78 up. In the list, the states at −86, −84 and 0 are metals.", "Band gap (RPBE): 0.69 eV, indirect, from Γ to the zone-boundary point k = (0, 0, 1). The least direct gap is 0.84 eV, at Γ. Here k is in the reciprocal axes of the conventional cell."]}, "run_times": {"this_calculation": ["The learned potential PET-OMat, first guess at the structure, which DFT may not use (8 atoms): 14 s on 4 vCPUs (AMD EPYC).", "RPBE single point, 7 runs (spin-polarised): from 8 s (8 atoms, 200 k-points, light settings) to 19 s (8 atoms, 432 k-points) on 4 vCPUs (AMD EPYC), summing to 87 s.", "RPBE single point, 3 runs (16 atoms, 108 k-points, spin-polarised, light settings): 10 to 20 s each on 16 vCPUs, summing to 44 s.", "RPBE relaxation, 2 runs (8 atoms, spin-polarised, 5 steps): 15 s (5×5×5 k-mesh) and 36 s (200 k-points) on 4 vCPUs (AMD EPYC).", "RPBE single point with band energies (8 atoms, 200 k-points, bands at 97 k-points, spin-polarised): 22 s on 16 vCPUs (AMD EPYC).", "RPBE single point with band energies (8 atoms, 200 k-points, bands at 6 k-points, spin-polarised): 13 s on 4 vCPUs (AMD EPYC).", "Together these used 29 vCPU-minutes."]}}